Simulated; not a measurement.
{"step": "CH2C(O)CH2O* + O* → CH2C(O)CHO* + OH*", "face": "Cu(111)", "about": "Part of a network of reactions for the thermal atomic layer deposition of Cu on itself. The slab was cut from the crystal at rev-vdW-DF2's lattice (a = 3.608 Å), and is 6.2 Å thick, with its lowest 50% of atoms held. In rev-vdW-DF2's tests of this slab with Cl, CO and an adatom, a finer k-mesh than the energies' moved an energy of adsorption by up to 0.02 eV (1.4%), a wider cell (where the site was the same) by 0.03 eV (2.2%), and more held layers by 0.04 eV (3.0%), where the percentages are of those energies' mean size.", "method": "Plane-wave PAW DFT in our DFT code. rev-vdW-DF2 made the structures and vibrations, from starts that learned potentials proposed, and r²SCAN+rVV10, optB88-vdW and RPBE are single points on those structures. optB88-vdW is close kin to rev-vdW-DF2, so their agreement shows little, and RPBE has no dispersion, so it binds large fragments too weakly. A star marks what is adsorbed. Each fragment is alone in its cell on a clean face, where a film that grows is crowded and rough. Energies are electronic, with no zero-point energy unless they say so. The slab is Cu64, with its lowest 32 atoms held, in a cell of 0.90 nm² by 22.5 Å, with a dipole correction. Its k-mesh is 2×2 shifted for structures and 4×4 shifted for energies, which are extrapolated from a Gaussian smearing of 0.2 eV. Each energy had a search for lower electronic states. rev-vdW-DF2's also tested for a magnet, and the other methods have spin only where it found one. Wavenumbers are with the slab held still, so by the reduced mass the stretch of a bond to one of its atoms is too low, by up to about half where that atom is much the lighter. Reactants and products are each at their lowest found, and apart, from runs that aren't among those timed here. Atoms count as bonded within 1.22 times the sum of their covalent radii plus 0.1 Å, and hollows of different stacking aren't told apart.", "search": "The learned potential PET-MAD began 18 scans and 40 guesses with the bonds half made, and refined the lowest, which it also tried at 24 other places. Another learned potential climbed from 32 copies of the lowest tops. DFT tried 4 of the lowest paths, and a lower one may exist. Moves between sites and conformers are taken to be faster than the step. One calculator jumped between all these structures, which is the likely cause of any warning on its trajectory's energy.", "known_errors": ["Against 15 barriers of small molecules on Ru, Rh, Ir and NiAl, derived from measurements (three are those of functionals that match molecular beams, one of them RPBE), the mean absolute error was 0.41 eV (46% of the mean size) in rev-vdW-DF2, 0.50 (55%) in r²SCAN+rVV10, 0.35 (39%) in optB88-vdW and 0.16 (18%) in RPBE. On average rev-vdW-DF2 put the 7 from the gas 0.56 eV (77%) too low, the 5 splittings on the surface 0.29 eV (31%) too low and the 3 recombinations 0.28 eV (22%) too high. In rev-vdW-DF2, 29 differences between them of over 0.2 eV (0.87 on average) were 58% off, and 86% had the right sign. So rev-vdW-DF2 missed our pass mark (0.2 eV and 25%, with differences under 50% off and 85% right in sign). RPBE met it. Trends between faces are barely tested. No measured case had a halogen, a precursor or a large ligand, or was on Mo or a silicide.", "A random 162 steps were searched again on PET-MAD alone, about three times as hard and from another seed. In rev-vdW-DF2 its top was over 0.1 eV lower (about 14% of a typical barrier) in 24, and that much higher in 11. Only 10 of the lower ones were converged saddles that lead to the products, and those were at most 0.5 eV lower.", "As a test of the program alone, VASP made r²SCAN+rVV10 single points on the same structures for 1099 steps of smaller fragments without spin. Its barriers differed from our DFT code's by a mean 0.004 eV (0.6% of their mean size), and by at most 0.03."], "outcome": "The top is a saddle that was converged on DFT's forces, with a negative curvature along its mode. DFT relaxations from its two sides gave the structures before and after it. Those could stop at 0.05 eV/Å, so either may be a shelf and no true minimum.", "top_above_the_reactants_eV": {"rev-vdW-DF2": 1.12, "r²SCAN+rVV10": 1.34, "optB88-vdW": 1.16, "RPBE": 1.08, "range": "0.26 eV, 22% of their mean size (0.22 eV without RPBE)"}, "reaction_energy_eV": {"rev-vdW-DF2": -0.17, "r²SCAN+rVV10": 0.01, "optB88-vdW": -0.19, "RPBE": -0.51, "range": "0.52 eV, 236% of their mean size (0.20 eV without RPBE)", "signs": "too near zero to tell"}, "rates": {"about": "By transition-state theory, at kT/h over the highest in free energy of the top and the two sides, with no tunnelling, diffusion or count of equivalent paths. Where two fragments meet, a constant is per site, and is to be multiplied by both coverages. The adsorbate's atoms vibrate harmonically on a rigid slab, with imaginary modes and those under 50 cm⁻¹ raised to that, which understates the entropy of what is loosely bound.", "°C": [200, 300, 400], "forward": {"rev-vdW-DF2_zero_point_change_to_the_top_eV": -0.19, "rev-vdW-DF2_prefactor_over_the_top_at_300_°C_per_s": "7.0e+12", "log10_rate_constant_per_s": {"rev-vdW-DF2": [2.9, 4.7, 6.0], "r²SCAN+rVV10": [0.5, 2.7, 4.3], "optB88-vdW": [2.4, 4.3, 5.6], "RPBE": [3.3, 5.0, 6.2], "range": [2.8, 2.3, 1.9], "range_without_RPBE": [2.4, 2.0, 1.7]}}, "backward": {"rev-vdW-DF2_zero_point_change_to_the_top_eV": -0.15, "rev-vdW-DF2_prefactor_over_the_top_at_300_°C_per_s": "3.7e+11", "log10_rate_constant_per_s": {"rev-vdW-DF2": [-0.5, 1.6, 3.1], "r²SCAN+rVV10": [-1.0, 1.2, 2.7], "optB88-vdW": [-1.2, 1.0, 2.6], "RPBE": [-3.8, -1.1, 0.8], "range": [3.3, 2.7, 2.3], "range_without_RPBE": [0.7, 0.6, 0.5]}}}, "in_rev-vdW-DF2": {"apart": {"CH2C(O)CH2O*": "C to 1 Cu; O to 1 Cu; O to 3 Cu", "O*": "O to 3 Cu", "CH2C(O)CHO*": "O to 3 Cu; O to 1 Cu", "OH*": "O to 3 Cu"}, "along_the_path": {"before": {"eV_against_the_top_on_the_structures_mesh": -1.03, "parting_C6–H7_Å": 1.1, "forming_H7–O10_Å": 4.16, "bonded": "C to 1 Cu; O to 2 Cu; O to 3 Cu (×2)"}, "top": {"eV_against_the_top_on_the_structures_mesh": 0.0, "parting_C6–H7_Å": 1.34, "forming_H7–O10_Å": 1.3, "bonded": "C to 1 Cu (×2); O to 2 Cu; O to 1 Cu; O to 3 Cu"}, "after": {"eV_against_the_top_on_the_structures_mesh": -1.17, "parting_C6–H7_Å": 3.54, "forming_H7–O10_Å": 0.97, "bonded": "C to 1 Cu (×2); O to 2 Cu; O to 1 Cu; O to 3 Cu"}}, "at_the_top": {"bonds_to_the_slab_Å": {"C1–Cu(s)": [2.19], "C4–Cu(s)": [2.32], "O5–Cu(s)": [2.11, 2.12], "O9–Cu(s)": [1.95], "O10–Cu(s)": [1.94, 1.94, 2.09]}, "own_bonds_Å": {"C1–C4": 1.42, "C4–O5": 1.32, "C4–C6": 1.5, "C6–H7": 1.34, "C6–O9": 1.34}, "bader_charge_e": -1.74, "bader_charges_e": {"C1": -0.17, "C4": 0.58, "O5": -1.1, "C6": 0.5, "O9": -1.04, "O10": -0.99}, "work_function_eV": {"clean": 5.02, "with_it": 4.85}, "d_band_centre_of_the_bonded_atoms_when_clean_eV": -2.44, "largest_move_of_a_slab_atom_Å": 0.18, "wavenumbers_cm-1": "1387i 91 105 141 213 226 282 289 348 350 390 437 499 584 636 674 795 859 920 986 1159 1190 1207 1232 1273 1323 1414 2878 2989 3086", "structure_Å": "C1 0.00 0.00 2.18; H2 -1.05 0.22 2.42; H3 0.73 0.65 2.67; C4 0.34 -1.38 2.08; O5 -0.54 -2.23 1.58; C6 1.69 -1.88 2.49; H7 2.50 -0.91 2.04; H8 1.88 -1.74 3.57; O9 2.13 -3.05 2.00; O10 3.24 -0.17 1.27; Cu(s) -0.39 0.75 0.15; Cu(s) 0.89 -1.39 -0.17; Cu(s) -1.74 -1.47 0.02; Cu(s) -0.38 -3.71 0.08; Cu(s) 2.15 -3.68 0.17; Cu(s) 4.73 0.75 0.14; Cu(s) 3.50 -1.54 -0.08; Cu(s) 2.13 0.83 0.03"}}, "run_times": ["a search for a fragment's poses with the learned potential PET-MAD (73 atoms): 492 s on 16 vCPUs (Intel Xeon).", "a search for a step's saddles with the learned potential PET-MAD (74 atoms): 532 s on 16 vCPUs (AMD EPYC).", "rev-vdW-DF2 search for a saddle and its ends in our DFT code, with the learned potential PET-MAD choosing the steps, 2 runs (74 atoms): 725 to 1,291 s each on 16 vCPUs (Intel Xeon).", "rev-vdW-DF2 relaxation of a slab in our DFT code (64 atoms): 33 s on 16 vCPUs (AMD EPYC).", "rev-vdW-DF2 single point on a slab in our DFT code, with a search for lower electronic states, 3 runs (64 to 74 atoms): 61 to 378 s each on 16 vCPUs (AMD EPYC, Intel Xeon).", "r²SCAN+rVV10 single point on a slab in our DFT code, with a search for lower electronic states, 2 runs (64 to 74 atoms): 156 to 411 s each on 16 vCPUs (AMD EPYC, Intel Xeon).", "optB88-vdW single point on a slab in our DFT code, with a search for lower electronic states, 2 runs (64 to 74 atoms): 51 to 77 s each on 16 vCPUs (AMD EPYC, Intel Xeon).", "RPBE single point on a slab in our DFT code, with a search for lower electronic states, 2 runs (64 to 74 atoms): 42 to 103 s each on 16 vCPUs (AMD EPYC, Intel Xeon).", "searches for saddles and their ends with a learned potential, and not DFT (74 atoms): 19 s on one shared H100.", "rev-vdW-DF2 force constants of an adsorbate by finite differences in our DFT code, 2 runs (74 atoms): 404 to 603 s each on 16 vCPUs (AMD EPYC, Intel Xeon)."]}